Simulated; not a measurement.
{"material": "TiAl₃ on Ga₂AsP(001)", "family": "metallic compounds on III–V and II–VI semiconductors", "design": {"semiconductor": "Ga2AsP", "face": "(001)", "contact": "TiAl3"}, "name": "TiAl₃ on Ga₂AsP(001)", "semiconductor": "Ga2AsP", "semiconductor_face": "(001)", "contact": "TiAl3", "contact_structure": "D0₂₂", "contact_space_group": "I4/mmm", "spin": "none, so any magnetic order is left out", "terminating_element": null, "segregated_element": null, "method": "Periodic cells of alternating semiconductor and contact, each with two interfaces and its own orientation of the contact, which takes the strain. The learned potential PET-MAD chose each cell's endings and arrangement. Our DFT code then relaxed all but the semiconductor's middle in r²SCAN (PAW, 480 eV). A barrier joins r²SCAN's Fermi level to the bulk's HSE06 band edges through the electrostatic potential in that middle, with spin–orbit coupling in the valence edge. It and the interface energy are means of the cell's two interfaces. The interface energy is against the bulk semiconductor and the strained contact, whose strain energy is the learned potential's, at the chemical potentials given, which are in the middle of any range that is left free, and against the pure element for any added atoms. That with no reservoir has each cell at the potentials that favour it least, of those that the two crystals allow with the difference between the two mixed elements held as given. A relaxation has settled once its forces are under 0.12 eV/Å and the next step promises under 0.03 eV, or once they are under 0.35 eV/Å and two steps have gained under 0.03 eV.", "check_against_measurements": {"summary": "This method failed its comparison with measurements on such contacts. Against 47 published barriers of cleanly laid contacts on III–V crystals, nearly all pure metals and two on an antimony-covered face, it was 0.30 eV off (root mean square), and 0.19 eV too low on average. The difference between two contacts on one crystal was 0.22 eV off, which is worse than the 0.17 eV of predicting none, though the difference between two semiconductors under one metal did beat that. These compounds, the ordered alloys and interface energies are unchecked. So these values are this method's, and aren't known to be a real contact's.", "properties": {}}, "notes": ["with one cell, the barrier is that of the arrangement found, and another search could give a different one", "arsenic's chemical potential is against its layers as r²SCAN relaxed them, which lie much further apart than in grey arsenic", "every interface is clean and at 0 K; the search lets the outer 3 to 4 Å of each crystal mix, which for a reactive metal can take up most or all of the contact, as that may be only 11 Å thick", "the search is short and can miss the lowest arrangement, and the barriers have no image lowering or band bending", "the k-mesh is shifted to leave out the zone's centre, so states at a band's very edge aren't sampled; a negative barrier means that the Fermi level lies in the band, and its size is rough", "VASP supplied the band edges' small steps from the k-mesh to the true extrema, and the spin–orbit shift", "the two mixed elements' chemical potentials differ as the energies of formation of GaAs and GaP do, or as nearly as the contact allows", "Ga₂AsP is an ordered crystal, which stands for the alloy with equal parts"], "caution": "Some of these results are doubtful; see the notes after them.", "electron_barrier_eV": 0.55, "hole_barrier_eV": 1.26, "hse06_band_gap_eV": 1.81, "interface_energy_J_per_m2": 0.69, "interface_energy_with_no_reservoir_J_per_m2": 1.23, "values_are": "means over the cells", "cells_without_a_result": 0, "barrier_standard_error_eV": 0.14, "barrier_standard_error_is": "from the 0.14 eV by which such a contact's cells usually scatter", "chemical_potentials_against_the_elements_eV": {"Ga": -0.44, "As": -0.44, "P": -0.59, "Ti": -0.87, "Al": -0.29}, "cells": [{"contact_face": "(001)", "contact_strains_percent": [2.8, 2.8], "area_angstrom2": 61.8, "formula": "Al44As20Ga36P20Ti12", "electron_barrier_eV": 0.55, "hole_barrier_eV": 1.26, "interface_energy_J_per_m2": 0.69, "k_mesh": [4, 4, 1], "largest_force_eV_per_angstrom": 0.051, "relaxation_settled": true, "thickest_mixed_layer_angstrom": 0.0, "contact_atoms": 56, "contact_atoms_over_3.6_angstrom_from_the_semiconductors": 40, "structure_from_the_learned_potential": {"lattice_angstrom": [[7.861, 0.0, 0.0], [0.0, 7.861, 0.0], [1.951, 1.97, 41.156]], "species": ["Al", "Al", "Al", "Al", "Ti", "Ti", "Ti", "Ti", "Al", "Al", "Al", "Al", "Al", "Al", "Al", "Al", "P", "P", "P", "P", "Ga", "Ga", "Ga", "Ga", "As", "As", "As", "As", "Ga", "Ga", "Ga", "Ga", "P", "P", "P", "P", "Ga", "Ga", "Ga", "Ga", "As", "As", "As", "As", "Ga", "Ga", "Ga", "Ga", "P", "P", "P", "P", "Ga", "Ga", "Ga", "Ga", "As", "As", "As", "As", "Ga", "Ga", "Ga", "Ga", "P", "P", "P", "P", "Ga", "Ga", "Ga", "Ga", "As", "As", "As", "As", "Ga", "Ga", "Ga", "Ga", "P", "P", "P", "P", "Ga", "Ga", "Ga", "Ga", "As", "As", "As", "As", "Al", "Al", "Al", "Al", "Al", "Al", "Al", "Al", "Ti", "Ti", "Ti", "Ti", "Al", "Al", "Al", "Al", "Al", "Al", "Al", "Al", "Al", "Al", "Al", "Al", "Ti", "Ti", "Ti", "Ti", "Al", "Al", "Al", "Al", "Al", "Al", "Al", "Al", "Al", "Al", "Al", "Al"], "cartesian_positions_angstrom": [[1.979, 3.932, -16.412], [1.979, 7.863, -16.412], [5.91, 3.932, -16.412], [5.91, 7.863, -16.412], [3.947, 1.966, -16.204], [0.016, 5.896, -16.203], [0.016, 1.966, -16.204], [3.947, 5.896, -16.203], [0.014, 3.93, -14.405], [3.944, 3.93, -14.405], [3.944, 7.861, -14.405], [0.014, 7.861, -14.405], [1.981, 1.964, -14.214], [5.911, 1.964, -14.214], [1.981, 5.895, -14.214], [5.911, 5.895, -14.214], [1.966, 3.926, -12.64], [5.897, 3.926, -12.64], [5.897, 7.858, -12.64], [1.966, 7.858, -12.64], [-0.0, 3.928, -11.168], [-0.0, 7.857, -11.168], [3.93, 7.857, -11.168], [3.93, 3.928, -11.168], [0.0, 1.962, -9.756], [3.93, 1.962, -9.756], [0.0, 5.893, -9.752], [3.93, 5.892, -9.752], [1.965, 1.964, -8.298], [5.895, 5.895, -8.295], [5.895, 1.964, -8.298], [1.965, 5.895, -8.295], [5.895, -0.001, -6.969], [5.895, 3.927, -6.969], [1.965, 7.861, -6.969], [1.965, 3.927, -6.969], [0.0, 0.0, -5.61], [7.861, 3.931, -5.61], [3.93, 7.862, -5.61], [3.93, 3.931, -5.61], [0.0, 1.965, -4.171], [0.0, 5.896, -4.171], [3.93, 1.965, -4.171], [3.93, 5.896, -4.171], [5.896, 1.965, -2.731], [5.896, 5.896, -2.731], [1.965, 1.965, -2.731], [1.965, 5.896, -2.731], [5.896, 0.0, -1.39], [5.896, 3.931, -1.39], [1.965, 7.862, -1.39], [1.965, 3.931, -1.39], [0.0, 0.0, -0.048], [7.861, 3.931, -0.048], [3.93, 7.862, -0.048], [3.93, 3.931, -0.048], [0.0, 1.965, 1.39], [0.0, 5.896, 1.39], [3.93, 1.965, 1.39], [3.93, 5.896, 1.39], [5.896, 1.965, 2.83], [5.896, 5.896, 2.83], [1.965, 1.965, 2.83], [1.965, 5.896, 2.83], [5.896, 0.0, 4.172], [5.896, 3.931, 4.172], [1.965, 7.862, 4.172], [1.965, 3.931, 4.172], [0.0, 0.0, 5.513], [7.861, 3.931, 5.513], [3.93, 7.862, 5.513], [3.93, 3.931, 5.513], [0.0, 1.965, 6.962], [-0.0, 5.896, 6.962], [3.93, 1.965, 6.961], [3.93, 5.896, 6.962], [5.895, 1.965, 8.382], [5.895, 5.896, 8.382], [1.965, 5.896, 8.383], [1.965, 1.965, 8.383], [5.897, 3.93, 9.744], [1.965, 3.93, 9.745], [5.896, 7.861, 9.744], [1.965, 7.86, 9.746], [3.932, 3.932, 11.065], [0.001, 3.932, 11.066], [3.932, 7.863, 11.065], [0.0, 7.863, 11.066], [3.929, 1.965, 12.633], [3.928, 5.896, 12.633], [-0.001, 5.896, 12.633], [-0.001, 1.965, 12.633], [5.894, 5.901, 14.342], [1.964, 5.901, 14.342], [5.894, 1.97, 14.342], [1.964, 1.97, 14.342], [3.932, 3.937, 14.537], [3.932, 0.006, 14.537], [0.001, 3.937, 14.537], [0.001, 0.006, 14.537], [1.969, 3.937, 16.327], [5.899, 3.937, 16.327], [1.969, 0.006, 16.327], [5.899, 0.006, 16.327], [3.933, 5.902, 16.541], [0.002, 5.902, 16.541], [3.933, 1.971, 16.541], [0.002, 1.971, 16.541], [0.001, 3.938, 18.542], [0.001, 0.007, 18.542], [3.932, 3.938, 18.542], [3.932, 0.007, 18.542], [5.897, 1.973, 18.54], [5.897, 5.903, 18.54], [1.966, 1.973, 18.54], [1.966, 5.903, 18.54], [3.933, 5.904, 20.641], [3.933, 1.973, 20.641], [0.002, 5.904, 20.641], [0.002, 1.973, 20.641], [5.896, 3.939, 20.643], [5.896, 0.008, 20.643], [1.966, 3.939, 20.643], [1.966, 0.008, 20.643], [5.896, 5.904, 22.738], [5.896, 1.973, 22.738], [1.966, 5.904, 22.738], [1.966, 1.973, 22.738], [3.931, 3.937, 22.743], [3.931, 0.006, 22.743], [0.0, 3.937, 22.743], [0.0, 0.006, 22.743]]}, "structure_relaxed_in_r2scan": {"lattice_angstrom": [[7.861, 0.0, 0.0], [0.0, 7.861, 0.0], [1.959, 1.973, 41.119]], "species": ["Al", "Al", "Al", "Al", "Ti", "Ti", "Ti", "Ti", "Al", "Al", "Al", "Al", "Al", "Al", "Al", "Al", "P", "P", "P", "P", "Ga", "Ga", "Ga", "Ga", "As", "As", "As", "As", "Ga", "Ga", "Ga", "Ga", "P", "P", "P", "P", "Ga", "Ga", "Ga", "Ga", "As", "As", "As", "As", "Ga", "Ga", "Ga", "Ga", "P", "P", "P", "P", "Ga", "Ga", "Ga", "Ga", "As", "As", "As", "As", "Ga", "Ga", "Ga", "Ga", "P", "P", "P", "P", "Ga", "Ga", "Ga", "Ga", "As", "As", "As", "As", "Ga", "Ga", "Ga", "Ga", "P", "P", "P", "P", "Ga", "Ga", "Ga", "Ga", "As", "As", "As", "As", "Al", "Al", "Al", "Al", "Al", "Al", "Al", "Al", "Ti", "Ti", "Ti", "Ti", "Al", "Al", "Al", "Al", "Al", "Al", "Al", "Al", "Al", "Al", "Al", "Al", "Ti", "Ti", "Ti", "Ti", "Al", "Al", "Al", "Al", "Al", "Al", "Al", "Al", "Al", "Al", "Al", "Al"], "cartesian_positions_angstrom": [[1.974, 3.93, -16.434], [1.974, 7.861, -16.434], [5.904, 3.93, -16.434], [5.904, 7.861, -16.434], [3.939, 1.965, -16.23], [0.008, 5.896, -16.23], [0.008, 1.965, -16.23], [3.939, 5.896, -16.23], [0.007, 3.931, -14.472], [3.938, 3.931, -14.472], [3.938, 7.861, -14.472], [0.008, 7.861, -14.472], [1.972, 1.965, -14.256], [5.902, 1.965, -14.256], [1.972, 5.895, -14.256], [5.902, 5.895, -14.256], [1.97, 3.929, -12.636], [5.9, 3.929, -12.636], [5.9, 7.859, -12.636], [1.97, 7.859, -12.636], [0.004, 3.928, -11.174], [0.004, 7.861, -11.174], [3.934, 7.861, -11.174], [3.934, 3.928, -11.174], [0.001, 1.964, -9.728], [3.932, 1.964, -9.728], [0.001, 5.895, -9.732], [3.932, 5.895, -9.732], [1.966, 1.965, -8.29], [5.896, 5.895, -8.294], [5.896, 1.965, -8.29], [1.966, 5.895, -8.294], [5.896, -0.002, -6.949], [5.896, 3.932, -6.949], [1.966, 7.86, -6.949], [1.966, 3.932, -6.949], [0.0, 0.0, -5.61], [7.861, 3.931, -5.61], [3.93, 7.862, -5.61], [3.93, 3.931, -5.61], [0.0, 1.965, -4.171], [0.0, 5.896, -4.171], [3.93, 1.965, -4.171], [3.93, 5.896, -4.171], [5.896, 1.965, -2.731], [5.896, 5.896, -2.731], [1.965, 1.965, -2.731], [1.965, 5.896, -2.731], [5.896, 0.0, -1.39], [5.896, 3.931, -1.39], [1.965, 7.862, -1.39], [1.965, 3.931, -1.39], [0.0, 0.0, -0.048], [7.861, 3.931, -0.048], [3.93, 7.862, -0.048], [3.93, 3.931, -0.048], [0.0, 1.965, 1.39], [0.0, 5.896, 1.39], [3.93, 1.965, 1.39], [3.93, 5.896, 1.39], [5.896, 1.965, 2.83], [5.896, 5.896, 2.83], [1.965, 1.965, 2.83], [1.965, 5.896, 2.83], [5.896, 0.0, 4.172], [5.896, 3.931, 4.172], [1.965, 7.862, 4.172], [1.965, 3.931, 4.172], [0.0, 0.0, 5.513], [7.861, 3.931, 5.513], [3.93, 7.862, 5.513], [3.93, 3.931, 5.513], [-0.0, 1.965, 6.953], [0.0, 5.896, 6.953], [3.931, 1.965, 6.953], [3.931, 5.896, 6.953], [5.896, 1.966, 8.398], [5.896, 5.896, 8.398], [1.965, 5.896, 8.397], [1.965, 1.966, 8.397], [5.896, 3.931, 9.74], [1.967, 3.931, 9.739], [5.896, 7.862, 9.74], [1.967, 7.862, 9.739], [3.931, 3.933, 11.095], [0.001, 3.933, 11.095], [3.931, 7.864, 11.095], [0.001, 7.864, 11.095], [3.931, 1.968, 12.651], [3.931, 5.899, 12.651], [0.001, 5.899, 12.651], [0.001, 1.968, 12.651], [5.897, 5.902, 14.381], [1.967, 5.902, 14.381], [5.897, 1.971, 14.381], [1.967, 1.971, 14.381], [3.932, 3.936, 14.586], [3.932, 0.006, 14.586], [0.002, 3.936, 14.586], [0.002, 0.006, 14.586], [1.967, 3.937, 16.361], [5.897, 3.937, 16.361], [1.967, 0.007, 16.361], [5.897, 0.007, 16.361], [3.933, 5.902, 16.552], [0.002, 5.902, 16.552], [3.933, 1.972, 16.552], [0.002, 1.972, 16.552], [0.002, 3.938, 18.542], [0.002, 0.007, 18.542], [3.933, 3.938, 18.542], [3.933, 0.007, 18.542], [5.898, 1.972, 18.536], [5.898, 5.903, 18.536], [1.968, 1.972, 18.536], [1.968, 5.903, 18.536], [3.933, 5.904, 20.626], [3.933, 1.973, 20.626], [0.002, 5.904, 20.626], [0.002, 1.973, 20.626], [5.898, 3.938, 20.624], [5.898, 0.008, 20.623], [1.968, 3.938, 20.623], [1.968, 0.008, 20.623], [5.898, 5.904, 22.705], [5.898, 1.973, 22.705], [1.968, 5.904, 22.705], [1.968, 1.973, 22.705], [3.933, 3.938, 22.711], [3.933, 0.007, 22.711], [0.002, 3.938, 22.711], [0.002, 0.007, 22.711]]}}], "notes_on_the_results": {"notes": ["in cell 1 the two interfaces together are rich in the semiconductor's anions, as the search could choose among a face's endings and add atoms; a real contact with fewer to draw on could have another barrier", "the search could add or remove atoms at the chemical potentials given, as if from a reservoir, and the interface energy includes what that gained; had the two crystals been their only source, with pure elements left over or the alloy's proportions shifted, the same cells would give 1.23 J/m², or less if those elements reacted in turn", "along (001) this ordered alloy is a stack of pure planes, and the search tried only three of each face's four endings, so which parent compound's layer meets the contact, and a surplus of up to a plane, may come from that limit or from only a slight preference"]}, "run_times": ["structure search with the learned potential PET-MAD, 2 runs (132 to 163 atoms): 644 to 730 s each on 16 vCPUs (AMD EPYC).", "r²SCAN relaxation in our DFT code (132 atoms): 91 s on 16 vCPUs (AMD EPYC).", "r²SCAN single point in our DFT code (132 atoms): 583 s on 16 vCPUs (AMD EPYC)."]}